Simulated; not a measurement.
{"formula": "Nb3NiB7", "space_group": "Cmcm", "property": "plasma frequency and Fermi velocity", "method": {"name": "r²SCAN", "program": "The DFT code and BoltzTraP2 26.3.1", "known_error": "In our tests on 28 metals, its plasma frequencies missed the measured ones by 13% in the median and were mostly too high, most of all in the magnets Fe and FeSn, at 1.7 and 2.6 times the measured."}, "notes": ["BoltzTraP2 interpolated the bands from 504 irreducible k-points. The sums over the Fermi surface are at 300 K, without spin–orbit coupling. The plasma frequency is Drude's, unscreened. All electrons are taken to have one mean free path λ, which isn't calculated. Correlations that make electrons heavier are left out."], "values": {"plasma_frequency_eV": 3.81, "rms_fermi_velocity_1e5_m_per_s": 3.9, "resistivity_times_mean_free_path_1e-16_ohm_m2": 13.8, "lowest_plasma_frequency_eV": 3.59, "highest_plasma_frequency_eV": 3.94, "resistivity_times_mean_free_path_along_best_axis_1e-16_ohm_m2": 13.1, "resistivity_times_mean_free_path_along_worst_axis_1e-16_ohm_m2": 15.0}, "structure": {"cell": {"a": 3.191, "b": 14.401, "c": 8.739}, "sites": [["Nb", "4c", 0, 0.2472, 0.25], ["Nb", "8f", 0, 0.1072, 0.5539], ["Ni", "4c", 0, 0.0489, 0.25], ["B", "4c", 0, 0.4306, 0.25], ["B", "8f", 0, 0.2723, 0.5321], ["B", "8f", 0, 0.367, 0.6506], ["B", "8f", 0, 0.4854, 0.5936]], "relaxed_in": "r²SCAN", "starting_structure": "a calculated one from the Alexandria database"}, "ground_state": {"method": "r²SCAN", "program": "dft", "energy_above_hull_meV_per_atom": 95, "magnetic_order": "none"}, "notes_on_the_results": {"notes": ["The plasma frequency is 3.94 eV along a, 3.88 along c and 3.59 along b, with a root mean square of 3.81. On their own k-mesh, these sums have 0.33 states per eV and atom at the Fermi level.", "The resistivity times λ is 13.1 × 10⁻¹⁶ Ω m² along a, 13.5 along c and 15.0 along b, with a harmonic mean of 13.8."]}, "run_times": {"this_property": ["r²SCAN single point with band energies, 5 runs (22 atoms, 240 k-points): from 14 s (bands at 504 k-points) to 31 s (bands at 195 k-points) on 16 vCPUs, summing to 1.8 min.", "BoltzTraP2, band interpolation and Boltzmann transport, 3 runs (22 atoms, 9 bands): from 2 s (88 irreducible k-points) to 5 s (504 irreducible k-points) on 4 vCPUs, summing to 10 s.", "Together these used 30 vCPU-minutes."]}}